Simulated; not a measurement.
{"property": "core-level binding energies and their shifts (XPS)", "surface": "amorphous InGaZnO₄ with 6.9 OH per nm²", "species": "What this step leaves on the surface.", "step": "Co-reactant's ligand exchange, on amorphous InGaZnO₄ with 6.9 OH per nm²: first Ga(NMe₂)₃ monomer binds at O–H and loses NMe₂ as HNMe₂; and in this step H₂O replaces the grafted group's NMe₂ with OH, releasing HNMe₂", "equation": "O–Ga(NMe₂)₂* + H₂O → O–Ga(NMe₂)(OH)* + HNMe₂", "notation": "A star marks what is bound to the surface. The atoms before a grafted atom count the surface's hydrogens that its ligands have taken, and it may be bonded to more. NMe₂ is dimethylamido.", "molecules": ["Ga(NMe₂)₃, tris(dimethylamido)gallium", "H₂O, water", "HNMe₂, dimethylamine"], "structure_from": "r²SCAN+rVV10 in our DFT code relaxed it, after a search with a learned potential. In that functional the step's energy is -0.39 eV, where a negative one is downhill. That doesn't show that the step occurs, and the product may have lower forms.", "series": ["Core levels after a step on several surfaces: first Ga(NMe₂)₃ monomer binds at X–H and loses NMe₂ as HNMe₂; and in this step H₂O replaces the grafted group's NMe₂ with OH, releasing HNMe₂, changing the surface", "Core levels after a step on amorphous InGaZnO₄ with 6.9 OH per nm²: first M(NMe₂)₃ binds at O–H and loses NMe₂ as HNMe₂; and in this step H₂O replaces the grafted group's NMe₂ with OH, releasing HNMe₂, changing the central atom M", "Core levels after a step on amorphous InGaZnO₄ with 6.9 OH per nm²: first GaL₃ binds at O–H and loses L as HL; and in this step H₂O replaces the grafted group's L with OH, releasing HL, changing the ligand L"], "slab": "The slab was cut from a glass that the learned potential PET-MAD-S 1.6 quenched from the melt, and that r²SCAN+rVV10 relaxed to zero stress. Its lower part is held, and carries three split water molecules. That potential placed the water, and annealed the slab, and r²SCAN+rVV10 then chose among several forms. Here its cell has 56 O, 12 Zn, 12 In, 13 Ga, 20 H, 2 C and N in all, on 1.16 nm², which makes 0.86 of the added species per nm². This is one patch of 1.2 nm² of one glass, whose sites differ from each other and from other patches'. The clean face is metastable, as a rearranged form of a slab of 105 atoms lies about 0.4 eV lower in r²SCAN+rVV10.", "definition": "A binding energy is the energy that takes one electron out of that atom's core shell, with the other electrons relaxed and the nuclei held, as in the main line of an X-ray photoelectron spectrum (XPS). It counts from the clean face's vacuum level, with the substrate's own lines held where they are on the clean face, as spectra are aligned in practice. A measured spectrum counts from the sample's Fermi level, and so lies several eV lower, so it's the distances between the lines here, the substrate's included, that compare with one. A shift is this line less the other, so that a positive one is a higher binding energy. Its initial-state part is the change in the depth of the shell's Kohn–Sham level without a hole, and its final-state part is the rest, which is negative where the hole is better screened. Satellites, multiplets and vibrations are left out.", "method": "Plane-wave PAW DFT in VASP 6.6.1, in r²SCAN, HSE06 and PBEsol, all on that one structure, with a cutoff of 450 eV, real-space projectors, Gaussian smearing of 0.05 eV, the Γ point, and the Coulomb kernel cut off across the vacuum. The PAW files are O, Zn, In_d, Ga_d, H, C and N_GW. Each energy is the difference of two self-consistent total energies, with and without the hole (ΔSCF). The hole is spherical and has no spin, and the rest of the core is frozen. The runs have no spin. The electron leaves the slab. Our own classical correction turns the thin slab, with a hole in every cell, into a thick solid with one hole. It treats the hole as a charge in a layered dielectric (after Komsa and Pasquarello, Phys. Rev. Lett. 110, 095505, 2013), whose permittivity is the slab's own answer to a field in r²SCAN. With a hole the bands' fillings are held, with few or no empty bands, so VASP's warnings of too few bands and of their order are expected. The energy is minimised until a step gains under 3 meV, or for at most 16 steps (twice, if those still gain over 30), in PBEsol from the ground state's orbitals, and then in each other functional from the last one's. That aims at the state which grows out of the ground state, though where the hole pulls an empty level down, electrons can drift into it. Charges are Bader's, from critic2, and count the hole's own. They're only a rough guide to a shift, since a hole makes its atom's basin swell, and the border between two atoms of one element moves easily. So a species' gain of Bader electrons overstates what the hole draws from the slab, most of all where its atom is bonded to the surface. A bond here is a distance within about 0.4 Å of the sum of two covalent radii.", "scale": "The calculation gives only differences, so each functional is made to match one measured line of each element, which no shift depends on: Ga 2p3/2 at 1116.4 eV from the Fermi level in gallium (as given by the X-Ray Data Booklet), with HSE06 made to match r²SCAN on GaMe3 gas instead; N 1s at 405.52 eV in NH3 gas (as given by Jana and Herbert, 2023); O 1s at 539.9 eV in H2O gas (as given by Ozaki et al., 2016); C 1s at 290.84 eV in CH4 gas (as given by Wang and Chong, 2025); In 3d5/2 at 443.9 eV from the Fermi level in indium (as given by the X-Ray Data Booklet), with HSE06 made to match r²SCAN on InMe3 gas instead; Zn 2p3/2 at 1021.8 eV from the Fermi level in zinc (as given by the X-Ray Data Booklet), with HSE06 made to match r²SCAN on ZnMe2 gas instead. ", "known_errors": "Our lab check was on OH, water and small molecules on oxides, half of them on TiO₂. r²SCAN missed 14 measured shifts between two lines of one element in one sample by 0.30 eV on average, or 11% of their mean size (HSE06 by 0.31 eV and PBEsol by 0.29 eV), and by 1.1 at most, and had the right sign in 14 of the 14 of 0.2 eV or more. It missed 4 distances between lines of unlike elements by 0.34 eV on average, or 0.16% (HSE06 by 0.26 eV and PBEsol by 0.53 eV), and by 0.5 at most. That met our own marks. It had no case like this one, with such a species on this sort of substrate, so these values' errors may be larger. The scale of Ga, In and Zn is set in a metallic crystal, and carries over to other materials less well. On such scales r²SCAN's binding energies of gases were off from measurements by -0.1 to +0.1 eV for Sn, -1.2 to -0.3 eV for Ti, -1.1 to -0.3 eV for Cr, +0.3 to +0.4 eV for Fe and +0.2 to +0.9 eV for Co (at most 0.3%), and no other element was tested. A distance between such a line and another element's has that error too, and shifts between like compounds should be surer. On the molecules by which we chose the PAW files, r²SCAN's shifts differed on average from those of all-electron PySCF, whose whole core relaxes, by 0.04 eV for Ga (2%; 4 molecules; 0.29 eV in the final-state part alone), 0.04 eV for N (1%; 8 molecules; 0.02 eV in the final-state part alone), 0.03 eV for O (2%; 8 molecules; 0.05 eV in the final-state part alone), 0.05 eV for C (1%; 10 molecules; 0.03 eV in the final-state part alone), 0.04 eV for In (2%; 3 molecules; 0.08 eV in the final-state part alone) and 0.14 eV for Zn (6%; 3 molecules; 0.29 eV in the final-state part alone). In tests on a few insulators and semiconductors, a line moved by 0.03 eV on average and 0.16 at most with the holes twice as far apart, at the same coverage (21 holes, in PBEsol); by 0.03 eV on average and 0.10 at most with a thicker slab (9 holes, in PBEsol); by 0.01 eV on average and 0.08 at most with a finer k-mesh (15 holes, in PBEsol); by 0.03 eV on average and 0.13 at most with a cutoff of 600 eV and exact projectors (9 holes, in r²SCAN). Between our thin slabs of one compound, the distance of the substrate's own lines from each other varies by up to about 0.4 eV (0.7 in SrTiO₃). No shift of a surface species from a free molecule was checked against measurements, and such a one also has the error of the face's vacuum level. The lines are for this coverage, and include the field of the species in the other cells. In three PBEsol tests outside metals, a quarter of the coverage moved a line by 0.14 to 0.37 eV, or 14 to 27% of the species' change to the vacuum level. A line also depends on its structure: bonds 0.02 Å shorter moved one molecule's Hf 4f by 0.22 eV.", "substrate": {"about": "Its own lines are of a hole on one atom near the clean slab's middle, which is only 5 Å under its outermost atoms, moved by their initial-state shifts to the mean of that element's atoms there.", "binding_energy_eV": {"In 3d5/2": {"r²SCAN": 448.97, "HSE06": 449.05, "PBEsol": 448.82}, "Ga 2p3/2": {"r²SCAN": 1121.72, "HSE06": 1121.84, "PBEsol": 1121.49}, "Zn 2p3/2": {"r²SCAN": 1025.85, "HSE06": 1025.97, "PBEsol": 1025.75}, "O 1s": {"r²SCAN": 534.55, "HSE06": 534.54, "PBEsol": 534.64}}, "standard_deviation_of_those_atoms'_levels_in_r²SCAN_eV": {"In": 0.35, "Ga": 0.36, "Zn": 0.21, "O": 0.43}, "electronic_permittivity_in_the_slab's_middle_in_r²SCAN": 4.0, "change_of_the_vacuum_level_from_the_clean_face's_in_r²SCAN_eV": -0.43}, "lines": [{"line": "Ga 2p3/2", "atom": "Ga1", "which_is": "Ga in C2H7GaNO, bonded to O and N, and to 2 O of the surface", "atoms_like_it_with_itself": 1, "bond_lengths_ang": {"O": [1.82], "N": [2.01], "surface O": [1.81, 1.88]}, "height_over_the_clean_face's_outermost_heavy_atom_ang": -0.4, "binding_energy_eV": {"r²SCAN": 1122.42, "HSE06": 1122.57, "PBEsol": 1122.2}, "shifts": [{"from": "the substrate's own line", "eV": {"r²SCAN": 0.7, "HSE06": 0.72, "PBEsol": 0.71}, "initial-state_part_in_r²SCAN_eV": 0.32, "final-state_part_in_r²SCAN_eV": 0.38}, {"from": "free Ga(NMe2)3's Ga bonded to 3 N", "eV": {"r²SCAN": -0.19, "HSE06": -0.14, "PBEsol": -0.28}, "initial-state_part_in_r²SCAN_eV": 0.21, "final-state_part_in_r²SCAN_eV": -0.4}], "in_r²SCAN": {"bader_charge_without_and_with_the_hole_e": [1.83, 2.2], "species'_gain_of_bader_electrons_with_the_hole": 0.35, "correction_for_the_hole's_images_already_included_eV": 2.82}}, {"line": "N 1s", "atom": "N2", "which_is": "N in C2H7GaNO, bonded to 2 C and Ga, and to Ga of the surface", "atoms_like_it_with_itself": 1, "bond_lengths_ang": {"C": [1.47, 1.47], "Ga": [2.01], "surface Ga": [2.01]}, "height_over_the_clean_face's_outermost_heavy_atom_ang": 0.6, "binding_energy_eV": {"r²SCAN": 404.02, "HSE06": 404.17, "PBEsol": 404.14}, "shifts": [{"from": "free Ga(NMe2)3's N bonded to 2 C and Ga", "eV": {"r²SCAN": 0.48, "HSE06": 0.6, "PBEsol": 0.43}, "initial-state_part_in_r²SCAN_eV": 1.49, "final-state_part_in_r²SCAN_eV": -1.01}], "in_r²SCAN": {"bader_charge_without_and_with_the_hole_e": [-1.25, -1.2], "species'_gain_of_bader_electrons_with_the_hole": 0.29, "correction_for_the_hole's_images_already_included_eV": 2.97}}, {"line": "O 1s", "atom": "O3", "which_is": "O in C2H7GaNO, bonded to H and Ga", "atoms_like_it_with_itself": 1, "bond_lengths_ang": {"H": [0.96], "Ga": [1.82]}, "hydrogen_bonds": ["accepted from O, 1.84 Å from the H"], "height_over_the_clean_face's_outermost_heavy_atom_ang": 0.1, "binding_energy_eV": {"r²SCAN": 536.83, "HSE06": 536.85, "PBEsol": 536.8}, "shifts": [{"from": "the substrate's own line", "eV": {"r²SCAN": 2.28, "HSE06": 2.31, "PBEsol": 2.16}, "initial-state_part_in_r²SCAN_eV": 0.68, "final-state_part_in_r²SCAN_eV": 1.6}, {"from": "free H2O's O bonded to 2 H", "eV": {"r²SCAN": -3.07, "HSE06": -3.05, "PBEsol": -3.1}, "initial-state_part_in_r²SCAN_eV": -0.16, "final-state_part_in_r²SCAN_eV": -2.91}], "in_r²SCAN": {"bader_charge_without_and_with_the_hole_e": [-1.27, -0.82], "species'_gain_of_bader_electrons_with_the_hole": 0.22, "correction_for_the_hole's_images_already_included_eV": 2.86}}, {"line": "C 1s", "atom": "C4", "which_is": "C in C2H7GaNO, bonded to 3 H and N", "atoms_like_it_with_itself": 2, "bond_lengths_ang": {"H": [1.09, 1.09, 1.1], "N": [1.47]}, "height_over_the_clean_face's_outermost_heavy_atom_ang": 1.6, "binding_energy_eV": {"r²SCAN": 290.9, "HSE06": 290.98, "PBEsol": 290.81}, "shifts": [{"from": "free Ga(NMe2)3's C bonded to 3 H and N", "eV": {"r²SCAN": -0.14, "HSE06": -0.08, "PBEsol": -0.22}, "initial-state_part_in_r²SCAN_eV": 0.77, "final-state_part_in_r²SCAN_eV": -0.91}], "in_r²SCAN": {"bader_charge_without_and_with_the_hole_e": [0.3, -0.8], "species'_gain_of_bader_electrons_with_the_hole": 0.16, "range_of_the_like_atoms'_initial-state_shifts_from_this_one_eV": [0.0, 0.09], "correction_for_the_hole's_images_already_included_eV": 3.11}}, {"line": "O 1s", "atom": "O5", "which_is": "surface O bonded to H and Ga, and to Ga of the species", "atoms_like_it_with_itself": 1, "bond_lengths_ang": {"H": [0.97], "Ga": [2.05], "species Ga": [1.88]}, "hydrogen_bonds": ["donated to O, 1.86 Å from the H"], "height_over_the_clean_face's_outermost_heavy_atom_ang": -1.7, "binding_energy_eV": {"r²SCAN": 536.21, "HSE06": 536.21, "PBEsol": 536.15}, "shifts": [{"from": "the substrate's own line", "eV": {"r²SCAN": 1.67, "HSE06": 1.68, "PBEsol": 1.5}, "initial-state_part_in_r²SCAN_eV": 0.6, "final-state_part_in_r²SCAN_eV": 1.07}], "in_r²SCAN": {"bader_charge_without_and_with_the_hole_e": [-1.34, -0.94], "correction_for_the_hole's_images_already_included_eV": 2.68}}, {"line": "Ga 2p3/2", "atom": "Ga6", "which_is": "surface Ga bonded to 4 O, and to N of the species", "atoms_like_it_with_itself": 1, "bond_lengths_ang": {"O": [1.86, 1.87, 1.96, 2.05], "species N": [2.01]}, "height_over_the_clean_face's_outermost_heavy_atom_ang": -1.1, "binding_energy_eV": {"r²SCAN": 1122.0, "HSE06": 1122.14, "PBEsol": 1121.78}, "shifts": [{"from": "the substrate's own line", "eV": {"r²SCAN": 0.28, "HSE06": 0.3, "PBEsol": 0.29}, "initial-state_part_in_r²SCAN_eV": 0.03, "final-state_part_in_r²SCAN_eV": 0.25}], "in_r²SCAN": {"bader_charge_without_and_with_the_hole_e": [1.87, 2.24], "correction_for_the_hole's_images_already_included_eV": 2.75}}, {"line": "O 1s", "atom": "O7", "which_is": "surface O bonded to Ga, and to Ga of the species", "atoms_like_it_with_itself": 1, "bond_lengths_ang": {"Ga": [1.83], "species Ga": [1.81]}, "hydrogen_bonds": ["accepted from O, 2.22 Å from the H"], "height_over_the_clean_face's_outermost_heavy_atom_ang": -0.6, "binding_energy_eV": {"r²SCAN": 534.96, "HSE06": 534.97, "PBEsol": 535.06}, "shifts": [{"from": "the substrate's own line", "eV": {"r²SCAN": 0.41, "HSE06": 0.44, "PBEsol": 0.41}, "initial-state_part_in_r²SCAN_eV": -0.12, "final-state_part_in_r²SCAN_eV": 0.53}], "in_r²SCAN": {"bader_charge_without_and_with_the_hole_e": [-1.26, -0.75], "correction_for_the_hole's_images_already_included_eV": 2.76}}], "agreement_of_the_functionals": {"shifts_whose_sign_they_agree_on": 8, "shifts_whose_sign_they_disagree_on": 0, "other_shifts_within_0.1_eV_of_zero_in_one_or_more": 1, "their_mean_span": "0.10 eV, or 10% of the shifts' mean size"}, "clean_face's_top_atoms'_binding_energies_in_r²SCAN_eV": ["O bonded to H, Ga and In, 2.7 Å deep: 535.99", "O bonded to H, Ga and In, 0.3 Å deep: 537.20", "Ga bonded to 4 O, 2.0 Å deep: 1121.90", "Ga bonded to 4 O, 2.5 Å deep: 1122.23", "O bonded to H and Ga, 0.0 Å deep: 536.09", "O bonded to H and Ga, 0.4 Å deep: 536.46", "O bonded to H and 2 Zn, 1.8 Å deep: 536.45", "O bonded to H, In and Zn, 0.5 Å deep: 535.83", "Ga bonded to 5 O, 1.8 Å deep: 1122.26"], "structure": {"about": "In Å, with z along the outward normal. The atoms with lines are numbered, and the rest of the species and the slab's nearest atoms follow.", "cell_ang": [[10.829, 0.0, 0.0], [0.318, 10.751, 0.0], [0.0, 0.0, 25.0]], "atoms": ["Ga1 0.00 0.00 0.00", "N2 1.68 -0.44 1.01", "O3 -1.48 -0.96 0.41", "C4 2.15 0.56 1.97", "O5 0.84 -1.06 -1.31", "Ga6 2.72 -0.49 -0.71", "O7 0.01 1.79 -0.22", "C 1.66 -1.79 1.61", "H 1.56 0.51 2.89", "H 2.03 1.55 1.54", "H 3.20 0.39 2.22", "H 0.98 -1.81 2.48", "H 2.66 -2.07 1.95", "H 1.31 -2.52 0.88", "H -2.28 -0.44 0.53", "H 0.74 -1.01 -2.27", "Ga 1.19 2.29 -1.53", "H -1.87 -2.58 -0.37", "O 3.49 -1.96 -1.53", "O 2.65 1.15 -1.60", "O 4.59 -0.13 -0.23", "H -2.14 2.11 -0.66", "H 3.68 3.21 0.93", "O 1.52 -1.02 -3.97", "Zn 4.55 1.62 -0.91", "O -1.94 -3.43 -0.86", "O 0.31 1.73 -3.06", "Ga 5.38 -1.44 -1.38", "O 0.94 -3.90 -2.19", "H -3.80 0.50 -1.85", "O -2.74 1.96 -1.41", "O 4.30 3.26 0.20", "Ga -0.89 -3.47 -2.40", "Ga 2.73 -3.46 -2.20", "O 6.17 -2.50 0.05", "Zn -1.60 1.85 -3.03", "H 5.68 -2.52 0.87", "O -1.37 -2.12 -3.52", "O 1.88 3.94 -1.94"]}, "run_times": ["the ground state of a slab in VASP, in PBEsol and then r²SCAN and then HSE06, with its answer to a field (116 atoms): 1,692 s on 16 vCPUs (AMD EPYC).", "a core hole of a slab in VASP, in PBEsol and then r²SCAN and then HSE06, 7 runs (116 atoms): 943 to 2,139 s each on 16 vCPUs (AMD EPYC, Intel Xeon)."]}